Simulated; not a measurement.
{"formula": "MnAu8", "space_group": "I4/mmm", "property": "plasma frequency and Fermi velocity", "method": {"name": "r²SCAN", "program": "The DFT code and BoltzTraP2 26.3.1", "known_error": "In our tests on 28 metals, its plasma frequencies missed the measured ones by 13% in the median and were mostly too high, most of all in the magnets Fe and FeSn, at 1.7 and 2.6 times the measured."}, "notes": ["BoltzTraP2 interpolated the bands from 5648 irreducible k-points. The sums over the Fermi surface are at 300 K, without spin–orbit coupling. The plasma frequency is Drude's, unscreened. All electrons are taken to have one mean free path λ, which isn't calculated. Correlations that make electrons heavier are left out.", "These are the figures of the magnetic order that is given, and can change much with that order.", "The remaining notes are on the crystal's structure and ground state.", "r²SCAN can give a metal moments that are too large, or that the real one lacks, and can choose the wrong order."], "values": {"plasma_frequency_eV": 6.0, "rms_fermi_velocity_1e5_m_per_s": 8.39, "resistivity_times_mean_free_path_1e-16_ohm_m2": 12.2, "lowest_plasma_frequency_eV": 5.89, "highest_plasma_frequency_eV": 6.21, "resistivity_times_mean_free_path_along_best_axis_1e-16_ohm_m2": 11.8, "resistivity_times_mean_free_path_along_worst_axis_1e-16_ohm_m2": 12.5}, "structure": {"cell": {"a": 8.718, "c": 4.103}, "sites": [["Mn", "2a", 0, 0, 0], ["Au", "8h", 0.3371, 0.3371, 0], ["Au", "8i", 0.3298, 0, 0]], "relaxed_in": "r²SCAN", "starting_structure": "a calculated one, made by putting other elements into a structure from the Materials Project or the Crystallography Open Database and relaxing it with the learned potential PET-OMat"}, "ground_state": {"method": "r²SCAN", "program": "dft", "energy_above_hull_meV_per_atom": 11, "magnetic_order": "antiferromagnetic"}, "notes_on_the_results": {"notes": ["The plasma frequency is 5.89 eV in the ab plane and 6.21 along c, with a root mean square of 6.00. On their own k-mesh, these sums have 0.34 states per eV and atom at the Fermi level.", "The resistivity times λ is 12.5 × 10⁻¹⁶ Ω m² in the ab plane and 11.8 along c, with a harmonic mean of 12.2."]}, "run_times": {"this_property": ["r²SCAN single point with band energies, 49 runs (18 atoms, 288 k-points, spin-polarised): from 39 s (bands at 66 k-points) to 1.8 min (bands at 257 k-points) on 16 vCPUs, summing to 65 min.", "BoltzTraP2, band interpolation and Boltzmann transport, 5 runs (18 atoms, 18 bands): from 14 s (66 irreducible k-points) to 56 s (2,134 irreducible k-points) on 4 vCPUs (AMD EPYC), summing to 2.3 min.", "BoltzTraP2, band interpolation and Boltzmann transport (18 atoms, 18 bands, 5,648 irreducible k-points): 4.3 min on 32 vCPUs (AMD EPYC).", "Together these used 20 vCPU-hours."]}}